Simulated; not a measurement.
{"formula": "C26H20MnN10O4S2", "space_group": "P-1", "property": "relaxed structure and formation energy", "method": {"name": "r²SCAN+rVV10", "program": "dft", "known_error": "On molecular and organic crystals with hydrogen in our tests, none with a Hubbard U, it put 14 formation energies 0.1 eV per atom below their measured enthalpies, and made volumes 5% too small, on average. Its competing phases and elements may have used any of our builds. Put on one zero, their energies agreed within 0.13 meV per atom in nine of ten, but about one magnetic run in fifty ended in another state."}, "notes": ["The hull is built from a list of measured and predicted phases of these elements, in the same method. Most of those were relaxed by a learned potential and then loosely by DFT, which in a few left the potential's cell as it was.", "In our tests the cohesive energies of 22 transition metals missed by 0.4 eV per atom on average, and a compound carries its elements' errors in proportion.", "The formation energy leaves out zero-point energy, which matters with so much hydrogen.", "The cohesive energy is relative to free atoms, and not to free molecules.", "An organic compound can lie far above the hull and still keep, since its bonds change only over high barriers.", "The groups are judged by their atoms' distances, and leave out bonds to metals.", "A label such as C1 counts that element's sites, in the structure's order.", "Our list of phases has no other structure of this formula, so none was compared.", "Without a U, the gap in r²SCAN+rVV10 of a compound with moments on an open d shell can be several times too narrow.", "r²SCAN+rVV10 can choose the wrong magnetic order, or give one to a crystal that really has none."], "caution": "Some of these results are doubtful; see the notes after them.", "values": {"formation_energy_eV_per_atom": -0.106, "energy_above_hull_meV_per_atom": 257, "cohesive_energy_eV_per_atom": 5.12, "band_gap_eV": 0.63, "gap_is_direct": false, "least_direct_gap_eV": 0.64, "density_g_per_cm3": 1.63, "volume_Å3_per_atom": 10.57, "magnetic_order": "ferromagnetic", "kind_of_order_is_decided_in_this_method": false, "net_moment_μB_per_formula_unit": 5.0, "covalent_groups_of_non_metals_per_formula_unit": {"CNS": 2, "C12H8N4O": 2, "H2O": 2}, "dimensions_of_bonding": 0, "is_polar": false, "nearest_neighbours_Å": {"O–H": 0.98, "C–H": 1.08, "C–N": 1.18, "C–O": 1.35, "C–C": 1.38, "C–S": 1.61, "Mn–N": 2.11}, "neighbours": {"Mn": "4 N (2 at 2.11 and 2 at 2.31 Å) and 2 O at 2.22 Å [MnN₄O₂ octahedron]", "C1": "1 N at 1.18 Å and 1 S at 1.61 Å (N–C–S 178°)", "C2, C3, C10 and C13": "1 H at 1.08 to 1.09 Å, 1 N at 1.34 Å and 1 C at 1.38 to 1.39 Å (N–C–C 123 to 124°)", "C4, C5, C8 and C12": "1 H at 1.08 Å and 2 C at 1.38 to 1.40 Å (C–C–C 118 to 119°)", "C6 and C11": "3 C at 1.39 to 1.45 Å", "C7 and C9": "1 N at 1.30 Å, 1 O at 1.35 to 1.36 Å and 1 C at 1.45 Å", "O1": "2 H at 0.98 and 0.99 Å (111° apart) and 1 Mn at 2.22 Å", "O2": "2 C at 1.35 and 1.36 Å (103° apart)", "N1": "1 C at 1.18 Å and 1 Mn at 2.11 Å (C–N–Mn 154°)", "N2": "2 C at 1.34 Å (118° apart) and 1 Mn at 2.31 Å", "N3 and N4": "1 C at 1.30 Å and 1 N at 1.38 Å (C–N–N 106 to 107°)", "N5": "2 C at 1.34 Å (118° apart)", "H1, H2, H3, H4, H6, H8, H9 and H10": "1 C at 1.08 to 1.09 Å", "H5 and H7": "1 O at 0.98 to 0.99 Å, facing 1 N at 1.80 to 1.91 Å (O–H···N 162 to 168°)", "S": "1 C at 1.61 Å"}, "lowest_mixture_of_other_formulas": [{"formula": "NH4CH2O2N", "space_group": "Ibam", "share_of_atoms": 0.349, "formation_energy_eV_per_atom": -0.731, "structure_is_from": "the Materials Project"}, {"formula": "C", "share_of_atoms": 0.339}, {"formula": "C3H6N6", "space_group": "P2_1/c", "share_of_atoms": 0.212, "formation_energy_eV_per_atom": -0.23}, {"formula": "(NH4)2S", "space_group": "Fm-3m", "share_of_atoms": 0.058, "formation_energy_eV_per_atom": -0.377, "structure_is_from": "OQMD"}, {"formula": "MnS2", "space_group": "P-3m1", "share_of_atoms": 0.032, "formation_energy_eV_per_atom": -0.8, "structure_is_by_analogy": true}, {"formula": "MnS", "space_group": "F-43m", "share_of_atoms": 0.011, "formation_energy_eV_per_atom": -1.103, "structure_is_from": "the Materials Project"}], "energy_above_that_mixture_meV_per_atom": 257}, "structure": {"cell": {"a": 7.429, "b": 8.452, "c": 11.327, "alpha": 94.24, "beta": 109.17, "gamma": 94.61}, "sites": [["Mn", "1a", 0, 0, 0], ["C", "2i", 0.1264, 0.8431, 0.7769], ["C", "2i", 0.1071, 0.8244, 0.2574], ["C", "2i", 0.1326, 0.6698, 0.0897], ["C", "2i", 0.1628, 0.7059, 0.3358], ["C", "2i", 0.1869, 0.544, 0.16], ["C", "2i", 0.2031, 0.5622, 0.2866], ["C", "2i", 0.2666, 0.437, 0.3658], ["C", "2i", 0.3161, 0.4209, 0.7359], ["C", "2i", 0.3355, 0.3191, 0.5314], ["C", "2i", 0.3394, 0.3985, 0.8595], ["C", "2i", 0.3558, 0.2989, 0.6609], ["C", "2i", 0.4186, 0.1609, 0.7138], ["C", "2i", 0.438, 0.151, 0.8392], ["O", "2i", 0.2814, 0.1435, 0.0966], ["O", "2i", 0.2722, 0.4562, 0.4863], ["N", "2i", 0.116, 0.88, 0.8769], ["N", "2i", 0.0916, 0.8076, 0.136], ["N", "2i", 0.3273, 0.3024, 0.3399], ["N", "2i", 0.372, 0.2257, 0.4471], ["N", "2i", 0.3987, 0.2665, 0.9114], ["H", "2i", 0.0748, 0.9371, 0.2936], ["H", "2i", 0.1226, 0.6633, -0.0082], ["H", "2i", 0.1774, 0.7265, 0.4338], ["H", "2i", 0.2174, 0.4347, 0.1178], ["H", "2i", 0.316, 0.2013, 0.1805], ["H", "2i", 0.2683, 0.5309, 0.6992], ["H", "2i", 0.3447, 0.2, 0.0447], ["H", "2i", 0.3103, 0.4915, 0.9201], ["H", "2i", 0.4518, 0.0639, 0.6593], ["H", "2i", 0.4887, 0.0461, 0.8834], ["S", "2i", 0.1398, 0.7975, 0.6395]], "relaxed_in": "r²SCAN+rVV10", "before_relaxation": {"source": "a measured one from the Crystallography Open Database", "space_group": "P-1", "cell": {"a": 7.957, "b": 8.674, "c": 11.326, "alpha": 94.31, "beta": 110.17, "gamma": 94.66}, "sites": [["Mn", "1a", 0, 0, 0], ["C", "2i", 0.109, 0.8383, 0.7702], ["C", "2i", 0.1177, 0.8188, 0.2561], ["C", "2i", 0.1458, 0.6755, 0.0879], ["C", "2i", 0.172, 0.7028, 0.3329], ["C", "2i", 0.1978, 0.5535, 0.158], ["C", "2i", 0.2125, 0.5659, 0.2831], ["C", "2i", 0.2737, 0.4401, 0.3611], ["C", "2i", 0.3161, 0.4032, 0.7299], ["C", "2i", 0.3359, 0.3163, 0.5232], ["C", "2i", 0.3364, 0.3738, 0.8511], ["C", "2i", 0.3523, 0.2905, 0.6524], ["C", "2i", 0.4088, 0.1535, 0.701], ["C", "2i", 0.4251, 0.1355, 0.8241], ["O", "2i", 0.265, 0.1425, 0.0865], ["O", "2i", 0.2773, 0.4539, 0.4811], ["N", "2i", 0.0894, 0.8859, 0.8617], ["N", "2i", 0.1017, 0.8081, 0.1345], ["N", "2i", 0.3257, 0.3096, 0.331], ["N", "2i", 0.3669, 0.228, 0.4371], ["N", "2i", 0.3895, 0.2425, 0.8993], ["H", "2i", 0.0908, 0.9098, 0.2911], ["H", "2i", 0.1408, 0.6664, 0.0044], ["H", "2i", 0.1813, 0.7163, 0.4173], ["H", "2i", 0.2228, 0.4631, 0.1209], ["H", "2i", 0.264, 0.204, 0.149], ["H", "2i", 0.279, 0.4967, 0.7008], ["H", "2i", 0.292, 0.189, 0.026], ["H", "2i", 0.3117, 0.45, 0.9031], ["H", "2i", 0.435, 0.0755, 0.6513], ["H", "2i", 0.463, 0.0436, 0.8561], ["S", "2i", 0.1331, 0.774, 0.6408]]}}, "measured": ["Measured at 291 K: a = 7.957 Å, b = 8.674 Å, c = 11.326 Å, α = 94.31°, β = 110.17° and γ = 94.66° (Hou et al., New Journal of Chemistry, 2004; COD 7050160). The relaxed volume is 8.4% smaller. In the measured cell, the relaxed fractional coordinates put every atom but H within 0.24 Å of its measured place, and every H within 0.45 Å. A measured place of H is often rough, above all where it was found with X-rays, which hardly see H and put it too near the atom that it is bonded to. One C atom's nearest N in the measured crystal lies at 1.15 Å, and in the relaxed one those two lie 1.18 Å apart. Either the calculation or the measurement may be at fault, since published coordinates are often much less sure than the cell."], "notes_on_the_results": {"notes": ["DFT reaches this structure both by itself and after a learned potential has taken the relaxation's first steps. No distortion of lower symmetry was looked for, except any that an order of spins or orbitals brings, so the crystal may be unstable against one.", "Another state ties with parallel spins, which are shown by convention.", "Its volume ends 8% smaller and its cell's a ends 7% shorter than in the measured structure from which it began. The calculation leaves out thermal and zero-point expansion.", "The strongest bonds, judged by their lengths, form separate MnC₂₆O₄N₁₀H₂₀S₂ groups, and the shortest contact between those is N–H at 1.80 Å. Between atoms other than H it is O–N at 2.76 Å.", "The formation energy is relative to antiferromagnetic δ-Mn (lower in r²SCAN+rVV10 than its usual form), graphite, O₂ molecules, N₂ molecules, H₂ molecules and orthorhombic S₈.", "The MnS in the mixture lies 13 meV per atom below its usual form, which is in space group Fm-3m (COD 9008675).", "The magnetic order is undecided, since the lowest states are too close to rank with confidence. The spins lie 7.4 Å or more apart and hardly couple, so they would be paramagnetic at all but the lowest temperatures.", "The band gap is indirect, from the zone-boundary point k = (−0.5, 0.5, 0.5) to the zone-boundary point k = (0, 0.5, 0). Both edges of the gap belong to the majority spin. The least direct gap within one spin lies at the zone-boundary point k = (0, 0.5, 0). Here k is in the reciprocal axes of the conventional cell."]}, "run_times": {"relaxation_and_ground_state": ["The learned potential PET-OMat, first guess at the structure, which DFT may not use (63 atoms): 28 s on 4 vCPUs (Intel Xeon).", "r²SCAN+rVV10 single point, 19 runs (spin-polarised): from 14 s (63 atoms, 24 k-points, light settings) to 90 s (63 atoms, 72 k-points) on 16 vCPUs, summing to 11 min.", "r²SCAN+rVV10 relaxation, 10 runs (spin-polarised): from 20 s (63 atoms, 18 k-points, 2 steps) to 3.1 min (63 atoms, 60 k-points, 10 steps) on 16 vCPUs, summing to 14 min.", "r²SCAN+rVV10 single point with band energies, 3 runs (63 atoms, 72 k-points, spin-polarised): from 48 s (bands at 15 k-points) to 1.8 min (bands at 148 k-points) on 16 vCPUs (AMD EPYC), summing to 3.8 min.", "Together these used 7.7 vCPU-hours."]}}